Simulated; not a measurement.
{"formula": "MoPt2", "space_group": "I4/mmm", "property": "relaxed structure and formation energy", "method": {"name": "r²SCAN", "program": "our DFT code", "known_error": "On alloys and other crystals with few anions or none in our tests, it missed measured formation enthalpies by 0.05 eV per atom and volumes by 1.5% on average. Its competing phases and elements may have used any of our builds. Put on one zero, their energies agreed within 0.13 meV per atom in nine of ten, but about one magnetic run in fifty ended in another state."}, "notes": ["A learned potential took the relaxation's first steps, and DFT finished it. No distortion of lower symmetry was looked for, except any that an order of spins or orbitals brings, so the crystal may be unstable against one.", "The values with spin–orbit coupling rest on a further run, with no atom moved. All the others leave it out. In our tests on six compounds, our DFT code and VASP differed by 0.01 eV per atom on average in the coupling's effect on the formation energy.", "The hull is built from a list of measured and predicted phases of these elements, in the same method. Most of those were relaxed by a learned potential and then loosely by DFT, which in a few left the potential's cell as it was.", "In our tests the cohesive energies of 22 transition metals missed by 0.4 eV per atom on average, and a compound carries its elements' errors in proportion.", "The states at the Fermi level are averaged over about 0.1 eV.", "The formation energy is relative to bcc Mo and fcc Pt."], "structure": {"cell": {"a": 2.756, "c": 12.017}, "sites": [["Mo", "2a", 0, 0, 0], ["Pt", "4e", 0, 0, 0.3402]], "relaxed_in": "r²SCAN", "before_relaxation": {"source": "a calculated one from the Alexandria database", "space_group": "I4/mmm", "cell": {"a": 2.779, "c": 12.077}, "sites": [["Mo", "2a", 0, 0, 0], ["Pt", "4e", 0, 0, 0.3403]]}}, "values": {"formation_energy_eV_per_atom": -0.349, "energy_above_hull_meV_per_atom": 38, "cohesive_energy_eV_per_atom": 6.01, "band_gap_eV": 0.0, "states_at_fermi_level_per_eV_per_atom": 0.65, "unenhanced_sommerfeld_coefficient_mJ_per_K2_per_mol_of_atoms": 1.53, "density_g_per_cm3": 17.69, "volume_Å3_per_atom": 15.21, "magnetic_order": "none", "formation_energy_with_spin_orbit_eV_per_atom": -0.336, "band_gap_with_spin_orbit_eV": 0.0, "states_at_fermi_level_with_spin_orbit_per_eV_per_atom": 0.64, "dimensions_of_bonding": 3, "is_polar": false, "nearest_neighbours_Å": {"Mo–Pt": 2.74}, "neighbours": {"Mo": "8 Pt at 2.74 Å and 4 Mo at 2.76 Å [cuboctahedron]", "Pt": "4 Mo at 2.74 Å and 8 Pt (4 at 2.76 and 4 at 2.91 Å) [cuboctahedron]"}, "lowest_mixture_of_other_formulas": [{"formula": "MoPt3", "space_group": "Pmmn", "share_of_atoms": 0.667, "formation_energy_eV_per_atom": -0.301, "structure_is_by_analogy": true}, {"formula": "MoPt", "space_group": "Pmma", "share_of_atoms": 0.333, "formation_energy_eV_per_atom": -0.348, "structure_is_from": "the Materials Project"}], "energy_above_that_mixture_meV_per_atom": -32}, "measured": ["Measured on MoPt2 (Immm): volume 15.06 Å³/atom (diffraction).", "Measured on MoPt2 (Immm): volume 14.77 Å³/atom (diffraction)."], "notes_on_the_results": {"notes": ["The crystal lies 38 meV per atom above another structure of this formula, one from the Materials Project in space group Immm. That structure has a formation energy of −0.387 eV per atom and 15.1 Å³ per atom, and is listed with 3 atoms in its primitive cell. On its own mesh of k-points, that structure's gap is zero in r²SCAN. The Materials Project or the COD lists a sample in that space group.", "No lower state came from starting with parallel or opposed spins."]}, "run_times": {"relaxation_and_ground_state": ["The learned potential PET-MAD, first guess at the structure, which DFT may not use (3 atoms): 14 s on 4 vCPUs (Intel Xeon).", "Our DFT code, r²SCAN single point, 9 runs: from 5 s (3 atoms, 675 k-points, spin-polarised, light settings) to 27 s (6 atoms, 400 k-points, spin-polarised, light settings) on 4 vCPUs (Intel Xeon), summing to 1.8 min.", "Our DFT code, r²SCAN relaxation (3 atoms, 800 k-points, 6 steps): 11 s on 4 vCPUs (Intel Xeon).", "Our DFT code, r²SCAN relaxation (3 atoms, 4,608 k-points, 5 steps): 11 s on 16 vCPUs (Intel Xeon).", "Our DFT code, r²SCAN single point with band energies (3 atoms, 1,125 k-points, bands at 387 k-points): 17 s on 4 vCPUs (Intel Xeon).", "Our DFT code, r²SCAN single point with density of states (3 atoms, 3,087 k-points): 15 s on 4 vCPUs (Intel Xeon).", "Our DFT code, r²SCAN+SOC single point with density of states (3 atoms, 3,087 k-points): 18 s on 16 vCPUs (Intel Xeon).", "Together these used 19 vCPU-minutes."]}}